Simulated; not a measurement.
{"formula": "Cr8Rh", "space_group": "I4/mmm", "property": "relaxed structure and formation energy", "method": {"name": "r²SCAN", "program": "dft", "known_error": "On magnetic metals in our tests, it missed measured formation enthalpies by 0.08 eV per atom and volumes by 2% on average. Its competing phases and elements may have used any of our builds. Put on one zero, their energies agreed within 0.13 meV per atom in nine of ten, but about one magnetic run in fifty ended in another state."}, "notes": ["A learned potential took the relaxation's first steps, and DFT finished it. No distortion of lower symmetry was looked for, except any that an order of spins or orbitals brings, so the crystal may be unstable against one.", "The hull is built from a list of measured and predicted phases of these elements, in the same method. Most of those were relaxed by a learned potential and then loosely by DFT, which in a few left the potential's cell as it was.", "In our tests the cohesive energies of 22 transition metals missed by 0.4 eV per atom on average, and a compound carries its elements' errors in proportion.", "The states at the Fermi level are averaged over about 0.1 eV.", "A label such as Cr1 counts that element's sites, in the structure's order.", "The formation energy is relative to antiferromagnetic bcc Cr and fcc Rh.", "Our list of phases has no other structure of this formula, so none was compared.", "r²SCAN puts the magnetic metals Cr, Fe and Co too low in energy beside many of their compounds, so one that has been made can seem unstable, most of all where that element is among its competing phases. In our tests, the formation energies of CoSb, Co₂P, Zr₂Co, HfCo₂, FeGe, FeSi and Cr₃Si lay about 0.1 to 0.2 eV per atom above measured ones, but those of Pt's alloys with Cr or Fe (CrPt₃, FePt, FePt₃ and Fe₃Pt) lay about as far below.", "r²SCAN can give a metal moments that are too large, or that the real one lacks, and can choose the wrong order.", "r²SCAN's large moments on Cr made several metals' volumes over 5% too large in our tests."], "structure": {"cell": {"a": 8.921, "c": 2.986}, "sites": [["Cr", "8h", 0.3302, 0.3302, 0], ["Cr", "8i", 0.3324, 0, 0], ["Rh", "2a", 0, 0, 0]], "relaxed_in": "r²SCAN", "before_relaxation": {"source": "a calculated one from the Alexandria database", "space_group": "I4/mmm", "cell": {"a": 8.673, "c": 2.859}, "sites": [["Cr", "8h", 0.3238, 0.3238, 0], ["Cr", "8i", 0.3356, 0, 0], ["Rh", "2a", 0, 0, 0]]}}, "values": {"formation_energy_eV_per_atom": 0.021, "energy_above_hull_meV_per_atom": 54, "cohesive_energy_eV_per_atom": 3.68, "band_gap_eV": 0.0, "states_at_fermi_level_per_eV_per_atom": 0.64, "unenhanced_sommerfeld_coefficient_mJ_per_K2_per_mol_of_atoms": 1.51, "density_g_per_cm3": 7.25, "volume_Å3_per_atom": 13.2, "magnetic_order": "antiferromagnetic", "kind_of_order_is_decided_in_this_method": true, "net_moment_μB_per_formula_unit": 0.0, "dimensions_of_bonding": 3, "is_polar": false, "nearest_neighbours_Å": {"Cr–Cr": 2.51, "Cr–Rh": 2.61}, "neighbours": {"Cr1": "12 Cr (6 at 2.51 to 2.57 and 6 at 2.95 to 3.03 Å) and 2 Rh at 2.61 Å", "Cr2": "13 Cr (8 at 2.57 to 2.59 and 5 at 2.95 to 2.99 Å) and 1 Rh at 2.97 Å", "Rh": "12 Cr (8 at 2.61 and 4 at 2.97 Å) and 2 Rh at 2.99 Å"}, "lowest_mixture_of_other_formulas": [{"formula": "Cr", "share_of_atoms": 0.778}, {"formula": "CrRh", "space_group": "P4/mmm", "share_of_atoms": 0.222, "formation_energy_eV_per_atom": -0.15, "structure_is_by_analogy": true}], "energy_above_that_mixture_meV_per_atom": 54}, "run_times": {"relaxation_and_ground_state": ["The learned potential PET-OMat, first guess at the structure, which DFT may not use (9 atoms): 9 s on 4 vCPUs (Intel Xeon).", "r²SCAN single point, 32 runs: from 6 s (9 atoms, 648 k-points, light settings) to 7.3 min (9 atoms, 648 k-points, spin-polarised, light settings) on 4 vCPUs, summing to 37 min.", "r²SCAN single point, 12 runs (spin-polarised, light settings): from 7 s (18 atoms, 324 k-points) to 31 s (9 atoms, 648 k-points) on 16 vCPUs, summing to 3.4 min.", "r²SCAN single point (18 atoms, 324 k-points, spin-polarised, light settings): 4 s on one H100 GPU.", "r²SCAN relaxation, 5 runs: from 11 s (9 atoms, 375 k-points, 8 steps) to 60 s (9 atoms, 375 k-points, spin-polarised, 12 steps) on 4 vCPUs, summing to 2.3 min.", "r²SCAN single point, 5 runs (9 atoms, spin-polarised): from 53 s (81 k-points) to 16 min (648 k-points, light settings) on 4 vCPUs, summing to 38 min.", "r²SCAN single point with band energies (18 atoms, 352 k-points, bands at 106 k-points, spin-polarised): 1.8 min on 4 vCPUs (Intel Xeon 6975P-C).", "Together these used 6.2 vCPU-hours and 4 s of an H100."]}}